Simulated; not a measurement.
{"formula": "Rb4Au2SbP", "space_group": "Amm2", "property": "Mössbauer parameters", "of": {"nucleus": "197Au"}, "method": {"name": "r²SCAN+rVV10", "program": "dft", "known_error": "Those of linear gold(I) were 11 to 38% too small, and those of square-planar gold(III) up to 1.9 mm/s off, most of all where the measured one is near zero."}, "notes": ["Spin–orbit coupling is left out, which can move the gradients at and beside Au and Sb. In our tests it moved some heavy elements' by next to nothing, and Bi's in Bi₂Se₃ by over half.", "The line was fitted to shifts from −1.47 to +2.45 mm/s, so one outside that range may be further off.", "The remaining notes are on the crystal's structure and ground state.", "The gap in r²SCAN+rVV10 is typically 20 to 30% too narrow, by our tests."], "values": {"sites": {"Au": {"isomer_shift_mm_per_s": null, "quadrupole_splitting_mm_per_s": -5.76, "Vzz_1e21_V_per_m2": -54.3, "asymmetry": 0.04, "Vzz_axis": "along its bonds to P and Sb"}}}, "structure": {"cell": {"a": 6.64, "b": 10.563, "c": 7.681}, "sites": [["Rb", "4d", 0, 0.1638, 0], ["Rb", "4e", 0.5, 0.1742, 0.3189], ["Au", "4c", 0.2724, 0, 0.6826], ["Sb", "2a", 0, 0, 0.4281], ["P", "2b", 0.5, 0, 0.923]], "relaxed_in": "r²SCAN+rVV10", "starting_structure": "a calculated one from the Open Quantum Materials Database"}, "ground_state": {"method": "r²SCAN+rVV10", "program": "dft", "energy_above_hull_meV_per_atom": 4, "magnetic_order": "none"}, "notes_on_the_results": {"notes": ["The parameters are for atoms at rest. Velocities are for the γ ray of 77.3 keV. The splitting has the sign of eQVzz, for the ground level's tabulated quadrupole moment Q of +547 mb (Stone, IAEA, INDC(NDS)-0833, 2021).", "At Au the isomer shift comes out as +4.00 mm/s.", "By Löwdin's projections in the DFT code, Au's d orbitals hold 9.76 electrons, and dxy + dx²−y² − (dxz + dyz)/2 − dz² is +0.18, with z along the axis of Vzz. These counts move charge from anions to cations, so they compare only between sites with like neighbours, and to about 0.03 electron. A positive imbalance makes Vzz more positive, but uneven p orbitals, which aren't counted, often outweigh it.", "The isomer shift is against a source in Pt, from the density at the nucleus by a straight line that is fitted to the measured shifts of 12 sites. It misses those by nearly a fifth of their range, so the shift isn't given as a value."]}, "run_times": {"this_property": ["r²SCAN+rVV10 single point with electric field gradients (8 atoms, 144 k-points): 40 s on 4 vCPUs (Intel Xeon).", "r²SCAN+rVV10 single point (8 atoms, 144 k-points): 54 s on 4 vCPUs (Intel Xeon).", "Together these used 6.3 vCPU-minutes."]}}